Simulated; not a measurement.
{"material": "amorphous Al₁O₀.₃₃N₀.₇₈ on InAs", "family": "amorphous insulators on silicon, germanium and other cubic channels", "design": {"channel": "InAs", "host": "Al", "guest": null, "share": 0.2, "nitrogen": 0.7}, "what": "one periodic stack of amorphous Al₁O₀.₃₃N₀.₇₈ and InAs(001), with two interfaces", "formula": "Al99In48As40N83O36", "method": "A stack is periodic, with two abrupt interfaces on InAs(001), and has no native oxide, interlayer, hydrogen or fixed charge. Both of the channel's faces end in In. The insulator has just enough extra anions to take the electrons of the faces' cut bonds. The insulator was melted and quenched between the faces by the learned potential PET-MAD, with every mass set to 25 u, under restraints that keep the channel whole, its back bonds free of anions, the anions apart and the film unpolarised. Then r²SCAN relaxed it for up to about eight steps at one k-point, with the channel's inner planes held, and lined up the two sides by the potentials at their atoms. The insulator's edges are medians over 6 cells of the glass alone, which PET-MAD quenched and r²SCAN relaxed. They are from PBE0 with 1/ε∞ of exact exchange, in one snapshot of PET-MAD's zero-point and 300 K vibrations. The channel's edges are HSE06's at r²SCAN's lattice, with the valence edge raised as spin–orbit coupling raises r²SCAN's. The code is our DFT code, but for the channel's lattice and spin–orbit shift and the glass's ε∞, which are VASP's.", "check_against_measurements": {"summary": "This method failed its check, against internal photoemission from one group on 12 channels and photoemission from seven groups on silicon. Between channels, a change in the insulator's conduction edge over the channel's valence edge was 0.68 eV off (root mean square), where 0.5 was allowed and predicting no change gives 0.70. A change of insulator was 0.69 eV off for electrons, against 0.64, and 0.87 for holes, against 0.92. Without silica, both were about twice as far off as predicting no change. Against internal photoemission, the conduction edges of insulators other than silica lay 0.5 eV too low on silicon, on average, and 0.5 eV too high on germanium. Barriers for holes were 0.7 eV too high on average, and Al₂O₃'s and HfO₂'s on silicon 0.9 to 2.3 eV too high. Nine of the alloy channels weren't compared, SiGe among them. The channel's gap, which the barrier for electrons subtracts, is unchecked, as are the density, the permittivity and the bonds.", "properties": {}}, "caveats": ["The potential feels no long-range field, and it sets where the ions near the interface end up, and so the interface's dipole. Melting eight pairs again in r²SCAN moved their mean barriers by up to 0.7 eV, and the standard errors leave that out.", "A stack has a gap if r²SCAN gives it over 0.3 eV at its one k-point. The others are averaged in, and the mean is unsound if they are the majority.", "By our own rule, a cell is partly crystallised if its cations' strongest Bragg peak is over half a perfect crystal's. Glassy ones have 0.15 to 0.4 of it, and some lie between.", "The hybrid's gaps of these glasses can miss those of real films by about 2 eV either way. Silica's is 9.9 eV against a measured 8.9 (Afanas'ev and Stesmans, 2000)."], "this_stack": {"electron_barrier_ev": 2.225, "hole_barrier_ev": 1.904, "r2scan_gap_at_one_k_point_ev": 1.102}, "mean_of_all_stacks": {"electron_barrier_ev": 2.73, "hole_barrier_ev": 1.398, "percent_with_a_gap": 70.0}, "partly_crystallised": false, "strongest_bragg_peak_of_the_cations": 0.16, "mean_atom_of_the_channel_faces": {"bonds_to_insulator_anions": 1.875, "bonds_to_insulator_cations": 0.438, "bonds_along_the_face": 0.0, "share_with_under_four_bonds": 0.25}, "largest_force_left_ev_angstrom": 0.102, "quench_ps": 13.8, "structure_from_learned_potential": {"lattice_angstrom": [[12.219, 0.0, 0.0], [0.0, 12.219, 0.0], [0.0, 0.0, 34.977]], "sites_fractional": [["In", 0.0214, 0.9868, 0.4266], ["In", 0.2548, 0.2427, 0.4392], ["In", 0.9493, 0.462, 0.4535], ["In", 0.3335, 0.7457, 0.4412], ["In", 0.5006, 0.0175, 0.4502], ["In", 0.7165, 0.2352, 0.4418], ["In", 0.5038, 0.5054, 0.4214], ["In", 0.7083, 0.7117, 0.4216], ["As", 0.1059, 0.3702, 0.401], ["As", 0.3788, 0.1248, 0.3938], ["As", 0.1445, 0.8487, 0.3925], ["As", 0.3729, 0.6255, 0.3822], ["As", 0.6386, 0.3688, 0.3881], ["As", 0.8711, 0.122, 0.3988], ["As", 0.614, 0.8878, 0.3956], ["As", 0.8851, 0.6188, 0.3952], ["In", 0.997, 0.2493, 0.3509], ["In", 0.25, 0.9989, 0.3503], ["In", 0.9992, 0.7477, 0.3491], ["In", 0.2308, 0.4875, 0.35], ["In", 0.4986, 0.2482, 0.3486], ["In", 0.7485, 0.9973, 0.3502], ["In", 0.5065, 0.7602, 0.3467], ["In", 0.76, 0.5059, 0.3481], ["As", 0.125, 0.125, 0.3057], ["As", 0.375, 0.375, 0.3057], ["As", 0.125, 0.625, 0.3057], ["As", 0.375, 0.875, 0.3057], ["As", 0.625, 0.125, 0.3057], ["As", 0.875, 0.375, 0.3057], ["As", 0.625, 0.625, 0.3057], ["As", 0.875, 0.875, 0.3057], ["In", 0.0, 0.0, 0.262], ["In", 0.25, 0.25, 0.262], ["In", 0.0, 0.5, 0.262], ["In", 0.25, 0.75, 0.262], ["In", 0.5, 0.0, 0.262], ["In", 0.75, 0.25, 0.262], ["In", 0.5, 0.5, 0.262], ["In", 0.75, 0.75, 0.262], ["As", 0.125, 0.375, 0.2183], ["As", 0.375, 0.125, 0.2183], ["As", 0.125, 0.875, 0.2183], ["As", 0.375, 0.625, 0.2183], ["As", 0.625, 0.375, 0.2183], ["As", 0.875, 0.125, 0.2183], ["As", 0.625, 0.875, 0.2183], ["As", 0.875, 0.625, 0.2183], ["In", 0.0, 0.25, 0.1747], ["In", 0.25, 0.0, 0.1747], ["In", 0.0, 0.75, 0.1747], ["In", 0.25, 0.5, 0.1747], ["In", 0.5, 0.25, 0.1747], ["In", 0.75, 0.0, 0.1747], ["In", 0.5, 0.75, 0.1747], ["In", 0.75, 0.5, 0.1747], ["As", 0.125, 0.125, 0.131], ["As", 0.375, 0.375, 0.131], ["As", 0.125, 0.625, 0.131], ["As", 0.375, 0.875, 0.131], ["As", 0.625, 0.125, 0.131], ["As", 0.875, 0.375, 0.131], ["As", 0.625, 0.625, 0.131], ["As", 0.875, 0.875, 0.131], ["In", 0.9925, 0.0076, 0.0861], ["In", 0.2413, 0.258, 0.0863], ["In", 0.0007, 0.5056, 0.0858], ["In", 0.2478, 0.7543, 0.0871], ["In", 0.4976, 0.005, 0.0882], ["In", 0.7506, 0.2464, 0.0879], ["In", 0.4961, 0.5044, 0.089], ["In", 0.7437, 0.761, 0.0877], ["As", 0.106, 0.3702, 0.0383], ["As", 0.3827, 0.1407, 0.0453], ["As", 0.1339, 0.8891, 0.0421], ["As", 0.3738, 0.6279, 0.042], ["As", 0.6334, 0.3911, 0.0473], ["As", 0.8751, 0.1381, 0.0396], ["As", 0.6159, 0.8826, 0.0439], ["As", 0.903, 0.6674, 0.0477], ["In", 0.9248, 0.3223, 0.9884], ["In", 0.2419, 0.0361, 0.0023], ["In", 0.0381, 0.7649, 0.9906], ["In", 0.2604, 0.4799, 0.0045], ["In", 0.4981, 0.2819, 0.0045], ["In", 0.7696, 0.9847, 0.002], ["In", 0.515, 0.7339, 0.9991], ["In", 0.7577, 0.5428, 0.0154], ["O", 0.807, 0.4943, 0.6906], ["Al", 0.3284, 0.7566, 0.5324], ["Al", 0.0718, 0.6519, 0.535], ["O", 0.3699, 0.2387, 0.693], ["N", 0.9067, 0.184, 0.5766], ["N", 0.2067, 0.691, 0.5615], ["Al", 0.6121, 0.3655, 0.9162], ["O", 0.2715, 0.5298, 0.9447], ["Al", 0.288, 0.4649, 0.495], ["N", 0.5484, 0.6666, 0.8561], ["O", 0.6395, 0.382, 0.4977], ["N", 0.3645, 0.4951, 0.5449], ["Al", 0.5514, 0.1541, 0.9157], ["Al", 0.2179, 0.7569, 0.6073], ["N", 0.0168, 0.0969, 0.889], ["N", 0.4857, 0.7428, 0.647], ["Al", 0.7073, 0.761, 0.9505], ["Al", 0.2653, 0.9757, 0.5684], ["N", 0.3398, 0.0515, 0.8197], ["O", 0.3822, 0.2521, 0.8154], ["N", 0.6098, 0.6094, 0.4525], ["O", 0.5835, 0.2592, 0.9504], ["Al", 0.0751, 0.1815, 0.9338], ["N", 0.2547, 0.8898, 0.5244], ["O", 0.639, 0.5044, 0.7289], ["Al", 0.6215, 0.0767, 0.6061], ["O", 0.7745, 0.9546, 0.7115], ["Al", 0.2977, 0.1205, 0.7037], ["Al", 0.6878, 0.215, 0.7656], ["Al", 0.1956, 0.8414, 0.7247], ["O", 0.2621, 0.6589, 0.6431], ["N", 0.9462, 0.0937, 0.7275], ["N", 0.0352, 0.5847, 0.6573], ["N", 0.1421, 0.4767, 0.7581], ["Al", 0.5405, 0.7856, 0.8877], ["Al", 0.6424, 0.3743, 0.8402], ["Al", 0.2566, 0.9761, 0.4815], ["N", 0.8718, 0.9197, 0.5919], ["Al", 0.656, 0.9707, 0.807], ["Al", 0.5071, 0.3166, 0.4884], ["Al", 0.0318, 0.8284, 0.8201], ["O", 0.1239, 0.2864, 0.9007], ["N", 0.9499, 0.891, 0.7785], ["Al", 0.0639, 0.7599, 0.9083], ["Al", 0.5538, 0.5292, 0.8761], ["Al", 0.5933, 0.7832, 0.6777], ["N", 0.7746, 0.9003, 0.9517], ["O", 0.5123, 0.4758, 0.9218], ["Al", 0.9147, 0.5749, 0.9431], ["O", 0.7463, 0.0842, 0.6347], ["O", 0.3795, 0.3761, 0.9782], ["N", 0.5601, 0.0666, 0.8287], ["Al", 0.9366, 0.4628, 0.6716], ["N", 0.4014, 0.4378, 0.7526], ["N", 0.4346, 0.2732, 0.5328], ["Al", 0.5063, 0.2335, 0.7114], ["N", 0.4805, 0.7758, 0.5544], ["Al", 0.9136, 0.6089, 0.8076], ["Al", 0.4624, 0.5612, 0.507], ["O", 0.9156, 0.5076, 0.8981], ["Al", 0.3733, 0.4316, 0.9315], ["N", 0.3557, 0.6631, 0.492], ["Al", 0.0541, 0.1495, 0.567], ["N", 0.1939, 0.1271, 0.9564], ["Al", 0.8378, 0.7794, 0.8822], ["N", 0.152, 0.2838, 0.8251], ["N", 0.2667, 0.0765, 0.6525], ["Al", 0.248, 0.1728, 0.811], ["Al", 0.2891, 0.0614, 0.9239], ["Al", 0.1841, 0.5382, 0.6509], ["Al", 0.0674, 0.3832, 0.7895], ["Al", 0.6877, 0.5288, 0.4864], ["N", 0.9253, 0.2881, 0.8631], ["Al", 0.1723, 0.5856, 0.9146], ["N", 0.43, 0.4427, 0.4717], ["Al", 0.4044, 0.9205, 0.7284], ["Al", 0.6424, 0.0043, 0.724], ["O", 0.177, 0.8742, 0.8285], ["N", 0.8996, 0.633, 0.7537], ["Al", 0.5765, 0.3075, 0.629], ["N", 0.3057, 0.849, 0.7621], ["N", 0.3524, 0.6267, 0.7184], ["N", 0.5325, 0.3594, 0.6772], ["Al", 0.1894, 0.3304, 0.6034], ["N", 0.3441, 0.3707, 0.8865], ["N", 0.5473, 0.7886, 0.9415], ["N", 0.0516, 0.6443, 0.9438], ["Al", 0.3583, 0.1597, 0.619], ["Al", 0.4814, 0.1596, 0.5616], ["O", 0.6739, 0.6731, 0.9902], ["O", 0.9926, 0.3486, 0.7015], ["N", 0.2314, 0.3238, 0.4901], ["Al", 0.8697, 0.8174, 0.5511], ["Al", 0.4368, 0.0203, 0.8577], ["Al", 0.8553, 0.2579, 0.5311], ["N", 0.962, 0.3497, 0.5082], ["Al", 0.8808, 0.1751, 0.8995], ["O", 0.3507, 0.916, 0.4498], ["Al", 0.4605, 0.3566, 0.7883], ["Al", 0.3654, 0.7068, 0.6746], ["Al", 0.4947, 0.5452, 0.7365], ["O", 0.5563, 0.3909, 0.5873], ["N", 0.112, 0.8298, 0.6361], ["N", 0.7877, 0.3781, 0.5582], ["N", 0.7229, 0.3048, 0.6423], ["N", 0.6966, 0.7211, 0.7135], ["N", 0.5927, 0.9735, 0.5002], ["O", 0.0593, 0.8719, 0.9412], ["Al", 0.2875, 0.211, 0.5264], ["Al", 0.4639, 0.8345, 0.6055], ["N", 0.0589, 0.6761, 0.8083], ["Al", 0.9109, 0.2478, 0.7286], ["N", 0.5112, 0.1711, 0.6169], ["Al", 0.4539, 0.1212, 0.7873], ["N", 0.1029, 0.7252, 0.7249], ["Al", 0.8331, 0.3251, 0.6056], ["N", 0.7216, 0.7839, 0.5569], ["Al", 0.2656, 0.8484, 0.8729], ["Al", 0.9599, 0.7777, 0.7433], ["N", 0.6916, 0.8466, 0.8769], ["O", 0.6046, 0.1222, 0.6959], ["Al", 0.0905, 0.0801, 0.7408], ["O", 0.9678, 0.5706, 0.5616], ["O", 0.3126, 0.8486, 0.6888], ["O", 0.3171, 0.6366, 0.8117], ["Al", 0.6803, 0.7431, 0.8346], ["Al", 0.0979, 0.9022, 0.5247], ["Al", 0.0454, 0.7312, 0.673], ["N", 0.5055, 0.667, 0.7704], ["N", 0.8092, 0.664, 0.8424], ["N", 0.996, 0.0469, 0.643], ["Al", 0.0561, 0.216, 0.8607], ["N", 0.4207, 0.8829, 0.8813], ["N", 0.8613, 0.4734, 0.9762], ["N", 0.9794, 0.8386, 0.8722], ["Al", 0.1787, 0.6292, 0.8386], ["O", 0.7102, 0.8267, 0.6494], ["Al", 0.1334, 0.3272, 0.6904], ["Al", 0.6692, 0.165, 0.8488], ["N", 0.1445, 0.5168, 0.5157], ["Al", 0.7676, 0.5924, 0.7261], ["N", 0.6896, 0.458, 0.882], ["Al", 0.4157, 0.3782, 0.5713], ["N", 0.5476, 0.8828, 0.7192], ["Al", 0.2759, 0.4915, 0.7326], ["N", 0.7175, 0.0609, 0.7701], ["N", 0.9362, 0.4081, 0.6244], ["N", 0.6042, 0.5591, 0.5322], ["Al", 0.6477, 0.4201, 0.549], ["O", 0.1043, 0.9753, 0.4792], ["N", 0.3151, 0.8774, 0.6068], ["Al", 0.1082, 0.3614, 0.5178], ["Al", 0.3743, 0.3616, 0.6662], ["Al", 0.7254, 0.8682, 0.6021], ["N", 0.5677, 0.1843, 0.4685], ["N", 0.5203, 0.4561, 0.8264], ["Al", 0.8885, 0.4714, 0.5327], ["Al", 0.1222, 0.123, 0.6579], ["Al", 0.3546, 0.7042, 0.7655], ["Al", 0.605, 0.7716, 0.7535], ["Al", 0.4698, 0.9185, 0.9346], ["O", 0.9591, 0.2821, 0.7753], ["N", 0.9338, 0.2064, 0.948], ["Al", 0.2074, 0.3691, 0.8702], ["Al", 0.6507, 0.11, 0.507], ["Al", 0.7901, 0.8232, 0.691], ["N", 0.0006, 0.7876, 0.5296], ["N", 0.1532, 0.2582, 0.5577], ["Al", 0.9843, 0.9726, 0.6899], ["O", 0.7809, 0.1746, 0.4987], ["N", 0.9348, 0.8252, 0.6916], ["N", 0.9471, 0.46, 0.8157], ["Al", 0.2417, 0.9256, 0.6515], ["N", 0.8071, 0.6763, 0.9224], ["N", 0.7607, 0.2666, 0.7201], ["O", 0.5781, 0.0171, 0.929], ["Al", 0.2335, 0.5435, 0.5613], ["N", 0.4069, 0.1273, 0.896], ["O", 0.6275, 0.1341, 0.5569], ["Al", 0.025, 0.9267, 0.608], ["N", 0.5376, 0.2392, 0.7636], ["Al", 0.5787, 0.8938, 0.5423], ["O", 0.2865, 0.1142, 0.4868], ["Al", 0.4188, 0.2592, 0.8679], ["N", 0.1008, 0.0022, 0.568], ["Al", 0.7238, 0.1862, 0.6742], ["N", 0.5876, 0.9353, 0.5949], ["O", 0.1645, 0.0768, 0.783], ["O", 0.2078, 0.9659, 0.8954], ["N", 0.5739, 0.2661, 0.875], ["O", 0.126, 0.2619, 0.6435], ["Al", 0.7909, 0.5678, 0.8838], ["N", 0.8352, 0.5388, 0.4899], ["N", 0.1638, 0.4788, 0.6023], ["N", 0.7278, 0.276, 0.8133], ["N", 0.6628, 0.832, 0.7949], ["N", 0.3406, 0.1036, 0.5682], ["N", 0.1337, 0.9711, 0.7069], ["Al", 0.468, 0.6004, 0.8154], ["Al", 0.6884, 0.3979, 0.6929], ["N", 0.2427, 0.4319, 0.6835], ["Al", 0.8726, 0.323, 0.8158], ["N", 0.3403, 0.3185, 0.6149], ["Al", 0.0153, 0.5164, 0.6062], ["Al", 0.0691, 0.6079, 0.7577], ["Al", 0.8554, 0.9967, 0.7561], ["N", 0.1365, 0.5023, 0.8699], ["N", 0.748, 0.1063, 0.8884], ["N", 0.3912, 0.0655, 0.7393], ["O", 0.359, 0.9726, 0.9582], ["N", 0.1986, 0.7153, 0.8852], ["Al", 0.8736, 0.0695, 0.6095], ["O", 0.1582, 0.1895, 0.7111], ["Al", 0.7116, 0.9711, 0.9099], ["Al", 0.2518, 0.9552, 0.7957], ["Al", 0.0565, 0.9609, 0.8994], ["Al", 0.9915, 0.4345, 0.8661], ["Al", 0.6068, 0.6901, 0.5529]]}, "structure_after_r2scan": {"lattice_angstrom": [[12.219, 0.0, 0.0], [0.0, 12.219, 0.0], [0.0, 0.0, 34.977]], "sites_fractional": [["In", 0.0197, 0.9768, 0.4268], ["In", 0.2566, 0.2285, 0.4389], ["In", 0.9539, 0.445, 0.4539], ["In", 0.3421, 0.7275, 0.4422], ["In", 0.5019, 0.0009, 0.4504], ["In", 0.7162, 0.2271, 0.4439], ["In", 0.506, 0.4919, 0.4224], ["In", 0.7123, 0.7026, 0.4235], ["As", 0.1073, 0.3619, 0.4014], ["As", 0.3819, 0.1147, 0.394], ["As", 0.1464, 0.8424, 0.3927], ["As", 0.3795, 0.6152, 0.3819], ["As", 0.6429, 0.3593, 0.3884], ["As", 0.8718, 0.1175, 0.4003], ["As", 0.6193, 0.8793, 0.3963], ["As", 0.8901, 0.6135, 0.3963], ["In", 0.9941, 0.2449, 0.3511], ["In", 0.2472, 0.9958, 0.3508], ["In", 0.9976, 0.7466, 0.3495], ["In", 0.2291, 0.4858, 0.3508], ["In", 0.4966, 0.2448, 0.3492], ["In", 0.7487, 0.9961, 0.3508], ["In", 0.5065, 0.7587, 0.3472], ["In", 0.7598, 0.5049, 0.3493], ["As", 0.125, 0.125, 0.3057], ["As", 0.375, 0.375, 0.3057], ["As", 0.125, 0.625, 0.3057], ["As", 0.375, 0.875, 0.3057], ["As", 0.625, 0.125, 0.3057], ["As", 0.875, 0.375, 0.3057], ["As", 0.625, 0.625, 0.3057], ["As", 0.875, 0.875, 0.3057], ["In", 0.0, 0.0, 0.262], ["In", 0.25, 0.25, 0.262], ["In", 0.0, 0.5, 0.262], ["In", 0.25, 0.75, 0.262], ["In", 0.5, 0.0, 0.262], ["In", 0.75, 0.25, 0.262], ["In", 0.5, 0.5, 0.262], ["In", 0.75, 0.75, 0.262], ["As", 0.125, 0.375, 0.2183], ["As", 0.375, 0.125, 0.2183], ["As", 0.125, 0.875, 0.2183], ["As", 0.375, 0.625, 0.2183], ["As", 0.625, 0.375, 0.2183], ["As", 0.875, 0.125, 0.2183], ["As", 0.625, 0.875, 0.2183], ["As", 0.875, 0.625, 0.2183], ["In", 0.0, 0.25, 0.1747], ["In", 0.25, 0.0, 0.1747], ["In", 0.0, 0.75, 0.1747], ["In", 0.25, 0.5, 0.1747], ["In", 0.5, 0.25, 0.1747], ["In", 0.75, 0.0, 0.1747], ["In", 0.5, 0.75, 0.1747], ["In", 0.75, 0.5, 0.1747], ["As", 0.125, 0.125, 0.131], ["As", 0.375, 0.375, 0.131], ["As", 0.125, 0.625, 0.131], ["As", 0.375, 0.875, 0.131], ["As", 0.625, 0.125, 0.131], ["As", 0.875, 0.375, 0.131], ["As", 0.625, 0.625, 0.131], ["As", 0.875, 0.875, 0.131], ["In", 0.9953, 0.0039, 0.0859], ["In", 0.2426, 0.256, 0.0861], ["In", 0.0043, 0.5006, 0.0854], ["In", 0.2495, 0.7513, 0.0871], ["In", 0.5006, 0.001, 0.0882], ["In", 0.7535, 0.2427, 0.0877], ["In", 0.4967, 0.5029, 0.0886], ["In", 0.7444, 0.7596, 0.087], ["As", 0.103, 0.3603, 0.0377], ["As", 0.3814, 0.1327, 0.0454], ["As", 0.1302, 0.8779, 0.0413], ["As", 0.3718, 0.622, 0.041], ["As", 0.6327, 0.3849, 0.0475], ["As", 0.876, 0.1318, 0.0387], ["As", 0.6172, 0.8797, 0.0422], ["As", 0.9034, 0.6614, 0.0475], ["In", 0.9192, 0.3059, 0.9857], ["In", 0.244, 0.0224, 0.0027], ["In", 0.0343, 0.7497, 0.9897], ["In", 0.2592, 0.4698, 0.0042], ["In", 0.498, 0.272, 0.0056], ["In", 0.7737, 0.9782, 0.9987], ["In", 0.518, 0.7246, 0.9994], ["In", 0.7611, 0.5315, 0.0155], ["O", 0.8067, 0.4708, 0.6903], ["Al", 0.329, 0.7345, 0.5324], ["Al", 0.0723, 0.6294, 0.5348], ["O", 0.3705, 0.2153, 0.6929], ["N", 0.9084, 0.1594, 0.5764], ["N", 0.207, 0.6689, 0.5614], ["Al", 0.6117, 0.3463, 0.9167], ["O", 0.27, 0.5134, 0.9441], ["Al", 0.2877, 0.4441, 0.4952], ["N", 0.547, 0.6458, 0.856], ["O", 0.6419, 0.3624, 0.4962], ["N", 0.364, 0.4726, 0.5453], ["Al", 0.5402, 0.1377, 0.9165], ["Al", 0.2193, 0.7338, 0.6072], ["N", 0.0191, 0.0785, 0.8884], ["N", 0.4859, 0.7189, 0.6465], ["Al", 0.7079, 0.7457, 0.9502], ["Al", 0.2667, 0.9533, 0.5679], ["N", 0.3391, 0.0309, 0.8191], ["O", 0.3827, 0.2311, 0.8152], ["N", 0.6143, 0.5964, 0.4528], ["O", 0.5791, 0.2412, 0.9509], ["Al", 0.074, 0.1623, 0.9335], ["N", 0.2557, 0.8674, 0.5238], ["O", 0.6384, 0.4817, 0.7286], ["Al", 0.6223, 0.0537, 0.6059], ["O", 0.7733, 0.9301, 0.712], ["Al", 0.2984, 0.0977, 0.7036], ["Al", 0.6878, 0.1923, 0.7659], ["Al", 0.195, 0.8191, 0.7244], ["O", 0.2629, 0.6352, 0.6427], ["N", 0.9454, 0.0708, 0.7268], ["N", 0.0351, 0.5614, 0.6571], ["N", 0.1419, 0.4557, 0.758], ["Al", 0.54, 0.7669, 0.8871], ["Al", 0.6411, 0.353, 0.8407], ["Al", 0.2575, 0.9557, 0.4812], ["N", 0.8732, 0.8958, 0.5914], ["Al", 0.6573, 0.9481, 0.8087], ["Al", 0.5072, 0.2956, 0.4883], ["Al", 0.0312, 0.8071, 0.8195], ["O", 0.1238, 0.2675, 0.9007], ["N", 0.9502, 0.8693, 0.7777], ["Al", 0.0606, 0.7398, 0.9074], ["Al", 0.5519, 0.5083, 0.8761], ["Al", 0.5935, 0.7599, 0.6771], ["N", 0.7742, 0.8854, 0.9502], ["O", 0.5115, 0.4561, 0.922], ["Al", 0.9123, 0.5581, 0.9421], ["O", 0.7471, 0.0605, 0.6347], ["O", 0.3783, 0.3638, 0.9791], ["N", 0.5589, 0.0453, 0.8287], ["Al", 0.9366, 0.4394, 0.6715], ["N", 0.4012, 0.4153, 0.752], ["N", 0.4363, 0.2518, 0.5329], ["Al", 0.5069, 0.2095, 0.7112], ["N", 0.4815, 0.7531, 0.5541], ["Al", 0.912, 0.5875, 0.8069], ["Al", 0.4611, 0.5386, 0.5083], ["O", 0.9132, 0.49, 0.8972], ["Al", 0.3722, 0.4149, 0.9317], ["N", 0.3565, 0.6406, 0.4922], ["Al", 0.0559, 0.1262, 0.5672], ["N", 0.1922, 0.1082, 0.9562], ["Al", 0.8356, 0.7599, 0.8803], ["N", 0.1537, 0.2642, 0.8251], ["N", 0.2675, 0.0533, 0.6524], ["Al", 0.2478, 0.152, 0.8109], ["Al", 0.2858, 0.0415, 0.9236], ["Al", 0.1841, 0.5151, 0.6508], ["Al", 0.067, 0.3623, 0.7894], ["Al", 0.6899, 0.5116, 0.486], ["N", 0.9262, 0.2693, 0.8628], ["Al", 0.1693, 0.5664, 0.914], ["N", 0.4306, 0.4223, 0.4718], ["Al", 0.4042, 0.8977, 0.728], ["Al", 0.6417, 0.9804, 0.7248], ["O", 0.1765, 0.8532, 0.828], ["N", 0.8991, 0.611, 0.753], ["Al", 0.5778, 0.2839, 0.6288], ["N", 0.3054, 0.8273, 0.7619], ["N", 0.3527, 0.6048, 0.7182], ["N", 0.5331, 0.3353, 0.6769], ["Al", 0.1903, 0.3073, 0.6035], ["N", 0.3438, 0.3537, 0.8864], ["N", 0.5488, 0.7729, 0.9407], ["N", 0.0495, 0.6254, 0.9432], ["Al", 0.3591, 0.137, 0.6187], ["Al", 0.4826, 0.1369, 0.5613], ["O", 0.6748, 0.6607, 0.9904], ["O", 0.9925, 0.3251, 0.7012], ["N", 0.2329, 0.3025, 0.4908], ["Al", 0.8706, 0.7941, 0.5506], ["Al", 0.4349, 0.0008, 0.8576], ["Al", 0.8578, 0.2344, 0.5313], ["N", 0.9633, 0.327, 0.5088], ["Al", 0.8823, 0.1541, 0.8979], ["O", 0.3537, 0.8978, 0.4496], ["Al", 0.4609, 0.3345, 0.7877], ["Al", 0.3654, 0.6846, 0.6742], ["Al", 0.4942, 0.5232, 0.7364], ["O", 0.5577, 0.3683, 0.5873], ["N", 0.1133, 0.8069, 0.6359], ["N", 0.7882, 0.354, 0.5581], ["N", 0.7237, 0.2805, 0.6426], ["N", 0.6958, 0.6977, 0.7128], ["N", 0.5945, 0.952, 0.5002], ["O", 0.0554, 0.8523, 0.9403], ["Al", 0.2891, 0.1887, 0.5262], ["Al", 0.4651, 0.8112, 0.6052], ["N", 0.0574, 0.6551, 0.8077], ["Al", 0.9108, 0.2251, 0.7287], ["N", 0.5119, 0.1479, 0.6164], ["Al", 0.4547, 0.0989, 0.7874], ["N", 0.1023, 0.703, 0.7245], ["Al", 0.833, 0.3014, 0.6057], ["N", 0.7216, 0.7627, 0.5559], ["Al", 0.2639, 0.8278, 0.8727], ["Al", 0.9589, 0.7555, 0.7429], ["N", 0.6896, 0.8285, 0.8748], ["O", 0.6054, 0.0982, 0.6961], ["Al", 0.0897, 0.0573, 0.7407], ["O", 0.9676, 0.5486, 0.5619], ["O", 0.3121, 0.8261, 0.6885], ["O", 0.3162, 0.6156, 0.8116], ["Al", 0.6771, 0.7212, 0.8335], ["Al", 0.0992, 0.8808, 0.5244], ["Al", 0.0455, 0.7082, 0.6728], ["N", 0.5053, 0.6442, 0.7704], ["N", 0.8064, 0.6434, 0.8414], ["N", 0.9968, 0.0233, 0.6427], ["Al", 0.0571, 0.198, 0.8604], ["N", 0.4187, 0.8628, 0.8811], ["N", 0.8546, 0.4562, 0.9742], ["N", 0.9775, 0.819, 0.8712], ["Al", 0.1771, 0.6087, 0.8381], ["O", 0.7118, 0.8014, 0.6488], ["Al", 0.133, 0.3035, 0.6898], ["Al", 0.6681, 0.1439, 0.849], ["N", 0.1447, 0.4951, 0.5158], ["Al", 0.7672, 0.5697, 0.7254], ["N", 0.6876, 0.4377, 0.8821], ["Al", 0.4165, 0.3555, 0.5716], ["N", 0.5468, 0.8593, 0.7184], ["Al", 0.2757, 0.4694, 0.7322], ["N", 0.7173, 0.0381, 0.7708], ["N", 0.9364, 0.3846, 0.6243], ["N", 0.6045, 0.5364, 0.5321], ["Al", 0.6489, 0.3971, 0.5485], ["O", 0.1046, 0.9558, 0.4795], ["N", 0.3162, 0.8547, 0.6064], ["Al", 0.1089, 0.3389, 0.5182], ["Al", 0.3753, 0.3386, 0.6665], ["Al", 0.7263, 0.8455, 0.6019], ["N", 0.5692, 0.1645, 0.4686], ["N", 0.5205, 0.4348, 0.8259], ["Al", 0.8894, 0.4479, 0.533], ["Al", 0.1227, 0.0993, 0.6583], ["Al", 0.3544, 0.6823, 0.7652], ["Al", 0.6043, 0.7488, 0.7529], ["Al", 0.4693, 0.9013, 0.9337], ["O", 0.9591, 0.2593, 0.7754], ["N", 0.9312, 0.1849, 0.9471], ["Al", 0.2065, 0.3504, 0.8704], ["Al", 0.6527, 0.0883, 0.5068], ["Al", 0.79, 0.8003, 0.6907], ["N", 0.0019, 0.7657, 0.5293], ["N", 0.1551, 0.2348, 0.5579], ["Al", 0.9841, 0.9497, 0.6897], ["O", 0.7823, 0.1536, 0.4986], ["N", 0.9349, 0.8026, 0.6909], ["N", 0.9456, 0.439, 0.8148], ["Al", 0.2426, 0.9026, 0.651], ["N", 0.805, 0.6593, 0.9214], ["N", 0.7607, 0.2436, 0.7203], ["O", 0.577, 0.0013, 0.9263], ["Al", 0.2328, 0.5212, 0.5616], ["N", 0.4008, 0.1095, 0.8952], ["O", 0.629, 0.1117, 0.5568], ["Al", 0.0265, 0.9038, 0.6078], ["N", 0.5374, 0.2166, 0.7633], ["Al", 0.5819, 0.8708, 0.542], ["O", 0.2881, 0.0933, 0.4864], ["Al", 0.4171, 0.2418, 0.8673], ["N", 0.1035, 0.9793, 0.5684], ["Al", 0.7249, 0.1616, 0.6747], ["N", 0.5889, 0.9122, 0.5947], ["O", 0.1643, 0.0561, 0.7827], ["O", 0.2062, 0.9442, 0.8955], ["N", 0.573, 0.2449, 0.8759], ["O", 0.1265, 0.2373, 0.6432], ["Al", 0.7879, 0.549, 0.8832], ["N", 0.8376, 0.5174, 0.4902], ["N", 0.1634, 0.4554, 0.6023], ["N", 0.7263, 0.2555, 0.8136], ["N", 0.6619, 0.8111, 0.7938], ["N", 0.3419, 0.0815, 0.5678], ["N", 0.1334, 0.9491, 0.7067], ["Al", 0.467, 0.5782, 0.8153], ["Al", 0.6883, 0.3741, 0.6927], ["N", 0.2426, 0.4085, 0.6832], ["Al", 0.8717, 0.3019, 0.8157], ["N", 0.341, 0.2958, 0.615], ["Al", 0.0151, 0.4931, 0.6063], ["Al", 0.0683, 0.5861, 0.7574], ["Al", 0.8542, 0.9744, 0.7559], ["N", 0.1339, 0.4828, 0.8693], ["N", 0.7556, 0.0819, 0.8848], ["N", 0.3926, 0.0427, 0.7391], ["O", 0.3604, 0.9565, 0.9581], ["N", 0.1955, 0.695, 0.8845], ["Al", 0.8743, 0.0457, 0.6095], ["O", 0.1584, 0.1663, 0.7109], ["Al", 0.7116, 0.9535, 0.9079], ["Al", 0.2513, 0.9339, 0.7955], ["Al", 0.0548, 0.9413, 0.8988], ["Al", 0.9892, 0.4159, 0.8655], ["Al", 0.6072, 0.6677, 0.5526]]}, "definitions": "The barrier for holes is the channel's valence edge less the insulator's, and that for electrons is the insulator's conduction edge less the channel's. By our own rule, the glass's valence edge passes over one filled level for every 20 anions, which in oxides usually puts it 0.2 to 0.7 eV under the highest, and with nitrogen can put it further. Its conduction edge passes over up to as many empty levels that are spread over fewer than ten atoms.", "run_times": ["r²SCAN and HSE06 on the channel's crystal in our DFT code (8 atoms): 52 s on 16 vCPUs (AMD EPYC).", "melt, quench and vibrations of the glass with PET-MAD, 6 runs (135 atoms): 2,981 to 3,969 s each on 4 vCPUs (AMD EPYC).", "r²SCAN relaxation of the glass in our DFT code, 6 runs (135 atoms): 101 to 313 s each on 16 vCPUs (AMD EPYC, Intel Xeon).", "levels of the glass in our DFT code, once with HSE06 and twice with dielectric-dependent PBE0, 6 runs (135 atoms): 125 to 267 s each on 16 vCPUs (AMD EPYC).", "melt and quench of the insulator on the channel with PET-MAD, 10 runs (306 atoms): 746 to 2,003 s each on 16 vCPUs (AMD EPYC, Intel Xeon).", "r²SCAN relaxation of the stack in our DFT code, 10 runs (306 atoms): 301 to 736 s each on 16 vCPUs (AMD EPYC, Intel Xeon)."]}